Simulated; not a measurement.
{"material": "NbRhP", "space_group": "Pnma (62)", "method": "Plane-wave PAW DFT in our DFT code, on a perfect, fully ordered crystal, which may really be disordered, or stable only at another pressure or temperature. The main method, r²SCAN, relaxed it at 0 K within its space group, and searched its primitive cell for a lower electronic or magnetic state. Its Fermi surface is in r²SCAN, PBEsol, LAK (the meta-GGA of Lebeda, Aschebrock and Kümmel), HSE06 and r²SCAN with spin–orbit coupling, all from that structure and any moments, with no further search. Spin–orbit coupling is left out unless it's named. The interpolated bands were cut into sheets at a row of energies, for a thermal mean at 295 K, and Chambers's formula was summed over the electrons' semiclassical orbits on them, without magnetic breakdown. Except in any section on phonons, the scattering isn't calculated. Every state is assumed to have either the same mean free path λ or the same relaxation time, whose size then cancels from the weak-field Hall coefficient. In PBEsol and r²SCAN with spin–orbit coupling the sheets are the program's coarser ones, since the run with the usual ones failed. The Hall tensors for assumed scattering in PBEsol and r²SCAN with spin–orbit coupling, at 295 K, and any bands' parts of them, come instead from further runs, in which our own code summed the weak-field limit of Chambers's formula over the sheets' triangles, with no orbits. Those sheets were cut at the usual accuracy, though in PBEsol and r²SCAN with spin–orbit coupling without the program's optional refinement.", "definitions": "The Hall tensor R is that of E = (R B) × J, and is negative for electrons. Its mean is a third of its trace. The Hall density is 1/|eR|, from that mean, and counts the carriers only for a single round pocket. ρλ is the resistivity times an equal path, and its mean is that of the mean conductivity. The Hall mobility is the size of the mean R over the mean resistivity, so in an anisotropic metal it mixes directions. It's left out where the anisotropy is extreme, or puts it above the mobility for every choice of axes. The ballistic conductance is per area of the named plane. x lies along a, y in the plane of a and b, and z at right angles to both.", "tests": "Our tests, as shares of a Hall tensor's largest component (or of 0.5e-10 m³/C, if that is more), for assumed scattering: in the main method, finer meshes and sheets moved about 4,000 metals' tensors at 0 K by a median 0.3%, about one in 100 by over 10%, and the worst by 56%. Our own sum over the triangles stands in for the orbits where the usual sheets failed, where ρλ differs over tenfold between directions, or where the tensors at 0 and 295 K lie very far apart. In PBEsol, VASP with BoltzTraP2 repeated 131 cells of up to 8 atoms within a median 2.5% for equal paths and 5% for equal times, though a tenth were over about 20% off, and the worst 73%. The finer settings moved the mean transverse magnetoresistance at 100 T nm by a median 0.3% of itself and up to 20%, where it's over 0.001%. HSE06's k-mesh is twice as coarse as the others', and neither it nor the phonons' meshes were tested.", "lab_check": "Our Hall coefficients missed their lab check, which was fixed beforehand for equal paths. In 15 nonmagnetic compounds at room temperature, two of them silicides and none an aluminide, the main method's differed from the measured ones by a median 59%, with one sign wrong, and 5 of 14 elements' signs were wrong too. For equal times the compounds' differed by 57%, with no sign wrong. With the phonons' own scattering they differed by 39%, with no sign wrong, in the 14 that gave a value. Most of the measurements are of films or were read off figures, and three doubtful ones were left out. Other studies of three of our worst misses, which we looked for only afterwards, differ from those used by up to tenfold and lie nearer to ours, so these figures may overstate our errors up to twofold.", "series": ["Crystals in Pnma with 4 P, 4 Rh and 4 X in the primitive cell: Hall coefficients", "Crystals in Pnma with 4 Nb, 4 P and 4 X in the primitive cell: Hall coefficients", "Crystals in Pnma with 4 Nb, 4 Rh and 4 X in the primitive cell: Hall coefficients"], "doubts": ["Some of these results are doubtful; see the notes after them."], "with_the_phonons'_scattering": "Its phonons weren't calculated, so its stability is unchecked too.", "Hall_coefficient_at_295_K_for_assumed_scattering_1e-10_m3_C": {"r²SCAN": {"equal_mean_free_paths": {"field along a": 0.202, "field along b": -5.6, "field along c": -2.58, "mean": -2.66}, "equal_relaxation_times": {"field along a": -0.006, "field along b": -3.89, "field along c": 0.6, "mean": -1.1}}, "PBEsol": {"equal_mean_free_paths": {"field along a": -0.204, "field along b": -5.58, "field along c": -2.12, "mean": -2.63}, "equal_relaxation_times": {"field along a": -0.52, "field along b": -4.33, "field along c": 0.843, "mean": -1.33}}, "LAK": {"equal_mean_free_paths": {"field along a": 0.352, "field along b": -5.61, "field along c": -3.17, "mean": -2.81}, "equal_relaxation_times": {"field along a": 0.251, "field along b": -3.5, "field along c": 0.319, "mean": -0.975}}, "HSE06": {"equal_mean_free_paths": {"field along a": 0.659, "field along b": -5.05, "field along c": -3.36, "mean": -2.58}, "equal_relaxation_times": {"field along a": 0.343, "field along b": -3.12, "field along c": 0.225, "mean": -0.849}}, "r²SCAN with spin–orbit coupling": {"equal_mean_free_paths": {"field along a": 0.271, "field along b": -5.8, "field along c": -2.66, "mean": -2.73}, "equal_relaxation_times": {"field along a": 0.123, "field along b": -3.97, "field along c": 0.864, "mean": -0.995}}}, "its_mean_for_equal_paths": {"sign": "All 5 methods with a value have it negative, though they share that assumption.", "range_across_methods_1e-10_m3_C": 0.23, "as_percent_of_their_mean_size": 8.6}, "from_that_mean": {"r²SCAN": {"sign": "as of electrons", "Hall_density_1e22_per_cm3": 2.35, "Hall_density_per_atom": 0.333, "Hall_mobility_for_each_nm_of_path_cm2_V_s": 1.63}, "PBEsol": {"sign": "as of electrons", "Hall_density_1e22_per_cm3": 2.37, "Hall_density_per_atom": 0.336, "Hall_mobility_for_each_nm_of_path_cm2_V_s": 1.63}, "LAK": {"sign": "as of electrons", "Hall_density_1e22_per_cm3": 2.22, "Hall_density_per_atom": 0.315, "Hall_mobility_for_each_nm_of_path_cm2_V_s": 1.71}, "HSE06": {"sign": "as of electrons", "Hall_density_1e22_per_cm3": 2.42, "Hall_density_per_atom": 0.343, "Hall_mobility_for_each_nm_of_path_cm2_V_s": 1.48}, "r²SCAN with spin–orbit coupling": {"sign": "as of electrons", "Hall_density_1e22_per_cm3": 2.29, "Hall_density_per_atom": 0.324, "Hall_mobility_for_each_nm_of_path_cm2_V_s": 1.63}}, "by_band_in_r²SCAN_for_equal_paths": {"about": "The bands near the Fermi level, upwards in energy, but for those with next to no part. Two that a screw axis sticks together on a face of the zone count as one.", "bands": [{"percent_of_the_conductivity": 41.1, "part_of_the_mean_Hall_coefficient_1e-10_m3_C": 3.43}, {"percent_of_the_conductivity": 58.9, "part_of_the_mean_Hall_coefficient_1e-10_m3_C": -6.08}]}, "magnetoresistance": {"about": "The rise of the resistivity in a field, in % and to no finer than 0.001, for equal paths. It depends only on the field times the path. A mean is over fields and currents along x, y and z. These values have no lab check.", "transverse_mean": {"r²SCAN": {"100 T nm": 2.1, "1000 T nm": 56.0}, "PBEsol": {"100 T nm": 2.0, "1000 T nm": 55.0}, "LAK": {"100 T nm": 2.1, "1000 T nm": 55.0}, "HSE06": {"100 T nm": 1.9, "1000 T nm": 55.0}, "r²SCAN with spin–orbit coupling": {"100 T nm": 3.2, "1000 T nm": 69.0}}, "longitudinal_mean": {"r²SCAN": {"100 T nm": 1.5, "1000 T nm": 31.0}, "PBEsol": {"100 T nm": 1.4, "1000 T nm": 29.0}, "LAK": {"100 T nm": 1.6, "1000 T nm": 33.0}, "HSE06": {"100 T nm": 1.4, "1000 T nm": 31.0}, "r²SCAN with spin–orbit coupling": {"100 T nm": 1.4, "1000 T nm": 27.0}}, "in_r²SCAN_at_100_T_nm": {"field along x": {"current along x": 1.9, "current along y": 2.3, "current along z": 2.5}, "field along y": {"current along x": 2.1, "current along y": 1.4, "current along z": 1.8}, "field along z": {"current along x": 2.1, "current along y": 1.7, "current along z": 1.3}}}, "Fermi_surface": {"r²SCAN": {"rho_lambda_1e-16_ohm_m2": {"along a": 18.0, "along b": 13.8, "along c": 17.9, "mean": 16.3}, "mean_speed_1e5_m_s": 3.09, "ballistic_conductance_1e15_S_m2": {"(001)": 0.433, "(100)": 0.445, "(010)": 0.515, "(110)": 0.493, "(101)": 0.436, "(011)": 0.498, "(111)": 0.481}}, "PBEsol": {"rho_lambda_1e-16_ohm_m2": {"along a": 17.6, "along b": 13.5, "along c": 18.1, "mean": 16.1}, "mean_speed_1e5_m_s": 2.88, "ballistic_conductance_1e15_S_m2": {"(001)": 0.432, "(100)": 0.452, "(010)": 0.523, "(110)": 0.501, "(101)": 0.44, "(011)": 0.504, "(111)": 0.487}}, "LAK": {"rho_lambda_1e-16_ohm_m2": {"along a": 18.3, "along b": 13.9, "along c": 17.9, "mean": 16.4}, "mean_speed_1e5_m_s": 3.14, "ballistic_conductance_1e15_S_m2": {"(001)": 0.432, "(100)": 0.439, "(010)": 0.511, "(110)": 0.487, "(101)": 0.433, "(011)": 0.495, "(111)": 0.477}}, "HSE06": {"rho_lambda_1e-16_ohm_m2": {"along a": 19.3, "along b": 14.3, "along c": 20.1, "mean": 17.5}, "mean_speed_1e5_m_s": 3.89, "ballistic_conductance_1e15_S_m2": {"(001)": 0.389, "(100)": 0.414, "(010)": 0.49, "(110)": 0.465, "(101)": 0.404, "(011)": 0.47, "(111)": 0.452}}, "r²SCAN with spin–orbit coupling": {"rho_lambda_1e-16_ohm_m2": {"along a": 18.6, "along b": 14.0, "along c": 18.5, "mean": 16.7}, "mean_speed_1e5_m_s": 3.01, "ballistic_conductance_1e15_S_m2": {"(001)": 0.417, "(100)": 0.43, "(010)": 0.503, "(110)": 0.481, "(101)": 0.424, "(011)": 0.488, "(111)": 0.471}}}, "at_0_K": {"Hall_coefficient_1e-10_m3_C": {"r²SCAN": {"equal_mean_free_paths": {"field along a": 0.706, "field along b": -5.27, "field along c": -2.83, "mean": -2.46}, "equal_relaxation_times": {"field along a": 0.252, "field along b": -3.96, "field along c": 0.348, "mean": -1.12}}}, "largest_change_of_a_component_with_finer_meshes_and_sheets_in_r²SCAN": {"equal_mean_free_paths": {"1e-10_m3_C": 0.011, "percent_of_the_largest_component": 0.2}, "equal_relaxation_times": {"1e-10_m3_C": 0.008, "percent_of_the_largest_component": 0.2}}}, "copper_calculated_likewise": {"Hall_coefficient_at_295_K_1e-10_m3_C": {"with_the_phonons'_scattering": {"r²SCAN": -0.399, "PBEsol": -0.389, "RPBE": -0.477}, "equal_mean_free_paths": {"r²SCAN": -0.357, "PBEsol": -0.358, "LAK": -0.35, "HSE06": -0.375}, "equal_relaxation_times": {"r²SCAN": -0.452, "PBEsol": -0.453, "LAK": -0.444, "HSE06": -0.472}}, "transverse_magnetoresistance_at_100_T_nm_percent": {"r²SCAN": 0.027, "PBEsol": 0.027, "LAK": 0.027, "HSE06": 0.028}}, "structure_in_r²SCAN": {"conventional_cell": {"lengths_A": [6.3443, 3.7482, 7.1565], "angles_deg": [90.0, 90.0, 90.0]}, "primitive_vectors_A": [[6.3443, 0.0, 0.0], [0.0, 3.7482, 0.0], [0.0, 0.0, 7.1565]], "fractional_sites": [["Nb", 0.0304, 0.25, 0.1666], ["Nb", 0.4696, 0.75, 0.6666], ["Nb", 0.9696, 0.75, 0.8334], ["Nb", 0.5304, 0.25, 0.3334], ["Rh", 0.1477, 0.25, 0.5617], ["Rh", 0.3523, 0.75, 0.0617], ["Rh", 0.8523, 0.75, 0.4383], ["Rh", 0.6477, 0.25, 0.9383], ["P", 0.265, 0.25, 0.8744], ["P", 0.235, 0.75, 0.3744], ["P", 0.735, 0.75, 0.1256], ["P", 0.765, 0.25, 0.6256]]}, "notes_on_the_results": {"doubts": ["In HSE06 the program warned of a possible lower state, with a gap or unpaired spins, though true metals can get that warning too. None was searched for.", "For a field along at least one axis, the Hall coefficient's sign depends on the scattering."]}, "run_times": ["r²SCAN relaxation of the crystal, with a search for lower electronic states, in our DFT code (12 atoms): 205 s on 32 vCPUs (Intel Xeon).", "r²SCAN Fermi sheets at 295 K, with their orbits in a magnetic field, in our DFT code (12 atoms): 452 s on 16 vCPUs (Intel Xeon).", "r²SCAN Fermi sheets at 0 K, with their orbits in a magnetic field, in our DFT code, 2 runs (12 atoms): 27 to 76 s each on 16 vCPUs (AMD EPYC).", "PBEsol Fermi sheets at 295 K, with their orbits in a magnetic field, in our DFT code, in which at least one calculation stopped for want of memory: 191 s on 16 vCPUs (Intel Xeon).", "PBEsol Fermi sheets at 295 K, with their orbits in a magnetic field, in our DFT code (12 atoms): 147 s on 16 vCPUs (Intel Xeon).", "LAK Fermi sheets at 295 K, with their orbits in a magnetic field, in our DFT code (12 atoms): 237 s on 16 vCPUs (AMD EPYC).", "HSE06 Fermi sheets at 295 K, with their orbits in a magnetic field, in our DFT code (12 atoms): 419 s on 16 vCPUs (Intel Xeon).", "r²SCAN with spin–orbit coupling Fermi sheets at 295 K, with their orbits in a magnetic field, in our DFT code, in which at least one calculation stopped for want of memory: 152 s on 16 vCPUs (AMD EPYC 9R45).", "r²SCAN with spin–orbit coupling Fermi sheets at 295 K, with their orbits in a magnetic field, in our DFT code (12 atoms): 82 s on 16 vCPUs (AMD EPYC).", "PBEsol Fermi sheets at 295 K, for the sum over their triangles, in our DFT code (12 atoms): 27 s on 16 vCPUs (AMD EPYC).", "r²SCAN with spin–orbit coupling Fermi sheets at 295 K, for the sum over their triangles, in our DFT code (12 atoms): 133 s on 16 vCPUs (AMD EPYC)."]}